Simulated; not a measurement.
{"subject": "A step of wet etching: the Si–O bond of Si(OSiH₃)F₂–OSiH₃, attacked in water by F⁻, with 1 further water molecule", "context": "The cluster is a free molecule that stands for one site of SiO₂, with no lattice to hold it. The etchant is met in ammonium fluoride and buffered HF. Clusters and etchants are crossed systematically, so this needn't be a workable etch, and one step's rate isn't a film's etch rate.", "cluster_smiles": "F[Si:1](F)(O[SiH3])[O:2][SiH3]", "etchant_smiles": "[F-:3]", "numbered_atoms": "1 is the centre, 2 leaves it, and 3 or an atom like it attacks. Protons on N, O, S and halogens are free to move, so the names are of the starting forms.", "total_charge": -1, "method": {"search": "A learned potential (OrbMol-v2), with a correction for the solvent that we fitted to DFT, searched at random for the complexes, intermediates and saddles, with protons passing directly or by way of the other molecules. It kept only paths on which the named etchant breaks the named bond, though a water may bind the centre too, and which leave the cluster's other bonds whole. So an attack by another of the molecules, on another bond or on a capping group may be faster. Most of that search ran on a quicker network that we taught to copy the potential, which then refined the lowest. All structures are closed shells, so no path by way of radicals, or of the solid's own electrons and holes, was searched.", "structures_and_vibrations": "B3LYP-D4 in PySCF, in a C-PCM continuum of water with SMD's radii (but at least 2 Å for metals), then converged the lowest candidates, followed each saddle downhill to both its ends by relaxations in short steps, and gave the vibrations, by differences of its forces. Its basis is def2-SVP on H to F, and def2-TZVP on heavier atoms without the main groups' f functions, with diffuse functions on N, chalcogens and halogens. Every structure, vibration and energy here is from DFT or beyond. ", "energies": "Final energies are single points by PySCF, in the def2-TZVPD basis with density fitting, in SMD's continuum of water at 25 °C, with SMD18's radii for Br and I and at least 2 Å for each metal. Elements past Kr have def2's scalar-relativistic core potentials, and there is no other relativity, no spin–orbit coupling and no counterpoise correction. The second continuum is C-PCM, with 1.2 times the van der Waals radii (1.32 Å for H, and at least 2.4 Å for metals) and no surface tensions. The values in a vacuum are on the same structures. There most ions with two or more negative charges don't bind their last electrons, which only the basis holds in. CCSD(T) is a composite estimate of its basis limit in a vacuum, with ωB97M-V's solvation energy added: Hartree–Fock in quadruple zeta, MP2's correlation extrapolated from triple and quadruple zeta (both by PySCF), and Psi4's DLPNO-CCSD(T) less its local MP2 in triple zeta, with its normal cut-offs, but for a tight one on pairs and looser ones on triples. The bases are jun-cc-pV(n+d)Z for H, B to F and Al to Cl, cc-pwCVnZ for the d block, and aug-cc-pwCVnZ less its highest diffuse shell for the heavier p block, with core potentials from Cu on. The d block's outer cores and the heavier p block's d shells are correlated, and other cores are frozen. On 14 small reactions of ours, the local approximation was 0.014 eV (0.6% of their mean size) from canonical CCSD(T) on average, and at most 0.04 eV (3%), and bound every complex a little too weakly.", "charges_and_bond_orders": "Charges, Wiberg's bond orders (both in intrinsic atomic orbitals) and frontier levels are ωB97M-V's in SMD. Atoms are numbered by their lines in that point's own structure, and angles are in degrees.", "free_energies": "A free energy adds to each method's energy the zero-point and thermal terms of a rigid rotor and harmonic oscillator, with Grimme's free-rotor entropy for soft modes, at 1 mol/L. Each state is the lowest arrangement that was found for it, with no symmetry number or entropy of conformers, so values are for one bond. Changes of conformer and of hydrogen bonds, the moves of protons away from an intermediate's centre or within the reactants' and products' complexes, and a metal's uptake of water are all taken to be fast.", "barriers_and_rates": "The barrier is the largest rise in free energy along the path, from the separate reactants, their complex, or any intermediate that is reached before that rise's top. B3LYP-D4, with estimated thermal terms, judges which minima off the path are so reached. But where such a minimum seemed deep enough to raise the barrier, and its way in lay within about 30 kJ/mol of that top, ωB97M-V at 25 °C settles it for all methods. Every method's barrier is along the path that is lowest by ωB97M-V, which needn't be its own lowest. Rates are Eyring's, with no tunnelling or recrossing. The continuum is that of pure water at 25 °C at every temperature, which is a rough stand-in for a hot or concentrated bath, and its own entropy is counted in the energy. Bringing molecules together costs a gas's entropy here, so a barrier from the separate reactants probably grows too fast with temperature, by roughly 15 kJ/mol in 100 K, and these rates give no reliable activation energy."}, "known_errors": "These calculations missed their check against measurements, in every method. On 31 measured rates of molecules in water, ωB97M-V's barriers are 13 kJ/mol (17%) off on average, which is over a hundredfold in rate. It orders 49 of 53 clearly different pairs of molecules' rates rightly, but its differences are about as far off as the measured ones are large. Against 19 etch rates of Si, Ge and their compounds, each taken as one site's barrier, it's 27 kJ/mol (30%) off, and orders only 16 of 21 clear pairs rightly, so it doesn't predict selectivities. Its 22 activation energies are 30 kJ/mol (51%) too low on average. No molecule tested an oxidation, fluoride's attack on Si, or any bond of Si or Ge but Si–O, and nothing tested HfO₂, ZrO₂, a low-k film or any III–V compound but AlN. For Si–O bonds, ωB97M-V's barriers are 13 kJ/mol (19%) too high on average for four methylsiloxanes with H₃O⁺ and OH⁻, but 30 (30%) too low against six etch rates of silica. The continuum alone hydrates a small ion too weakly, so with few waters the separate reactants lie too high, by tens of kJ/mol where there are none, and the levels above them are too low. The barrier can still be much higher, with so little water to carry a proton or hydrate the group that leaves. In our own tests, three new searches in place of the one, with an earlier and less thorough way of following them up, moved 102 barriers by 4 kJ/mol (6%) on average, 13 of them by over 10, and by at most 26. Converging and vibrating the structures again in a triple-zeta basis on every atom moved 21 smaller cases' barriers by 1.2 kJ/mol (1.4%) on average, and by at most 4. The forces leave out the grid's response. Adding it, on a finer grid, moved 34 structures' free energies by 0.3 kJ/mol on average (0.4% of a typical barrier), and by at most 3.", "separate_reactants": {"about": "The zero of every level is the cluster alone at 1 mol/L, and the etchant together with its waters at 1 mol/L, each in the continuum.", "cluster": {"centre": "Si2", "centre's_charge": 2.09, "centre's_neighbours": [{"atoms": "Si2–O6", "group": "O(Si), which leaves", "length_ang": 1.59, "bond_order": 0.78, "charge": -1.02, "hydrogen_bonds_accepted": 0}, {"atoms": "Si2–F1", "group": "F", "length_ang": 1.597, "bond_order": 0.64, "charge": -0.58, "hydrogen_bonds_accepted": 0, "angle_from_the_leaving_atom": 109}, {"atoms": "Si2–F3", "group": "F", "length_ang": 1.596, "bond_order": 0.64, "charge": -0.58, "hydrogen_bonds_accepted": 0, "angle_from_the_leaving_atom": 109}, {"atoms": "Si2–O4", "group": "O(Si)", "length_ang": 1.589, "bond_order": 0.78, "charge": -1.02, "hydrogen_bonds_accepted": 0, "angle_from_the_leaving_atom": 115}], "highest_filled_eV": -11.351, "lowest_empty_eV": 0.655, "imaginary_modes_counted_as_real_per_cm": ["36i"]}, "etchant_with_its_waters": {"molecules": "F⁻ + H₂O", "highest_filled_eV": -10.599}}, "mechanism": "associative: the centre takes a new group, and the bond breaks afterwards", "lowest_path_found": [{"point": "the reactants' complex", "molecules": "Si₃H₆O₂F₂ + F⁻ + H₂O", "free_energy_at_25_C_kJ_per_mol": {"ωB97M-V": 25.3, "PBE0-D3(BJ)": 32.2, "r²SCAN-D4": 24.4, "LC-ωPBE-D3(BJ)": 32.7, "CCSD(T)": 30.6, "ωB97M-V in C-PCM": 19.2}, "energy_without_thermal_terms_by_ωB97M-V_kJ_per_mol": -27.7, "centre": "Si2", "centre's_charge": 2.06, "centre's_neighbours": [{"atoms": "Si2–O6", "group": "O(Si), which leaves", "length_ang": 1.597, "bond_order": 0.77, "charge": -1.02, "hydrogen_bonds_accepted": 0}, {"atoms": "Si2–F1", "group": "F", "length_ang": 1.599, "bond_order": 0.64, "charge": -0.58, "hydrogen_bonds_accepted": 0, "angle_from_the_leaving_atom": 112}, {"atoms": "Si2–F3", "group": "F", "length_ang": 1.606, "bond_order": 0.63, "charge": -0.58, "hydrogen_bonds_accepted": 0, "angle_from_the_leaving_atom": 105}, {"atoms": "Si2–O4", "group": "O(Si)", "length_ang": 1.597, "bond_order": 0.77, "charge": -1.02, "hydrogen_bonds_accepted": 0, "angle_from_the_leaving_atom": 118}]}, {"point": "saddle 1", "what": "Between the two ends of its descents, Si2–F8 forms.", "unstable_mode_per_cm": "54i", "that_mode_mostly_changes": ["Si2–F8"], "free_energy_at_25_C_kJ_per_mol": {"ωB97M-V": 33.3, "PBE0-D3(BJ)": 37.9, "r²SCAN-D4": 30.1, "LC-ωPBE-D3(BJ)": 38.3, "CCSD(T)": 36.6, "ωB97M-V in C-PCM": 35.6}, "energy_without_thermal_terms_by_ωB97M-V_kJ_per_mol": -14.4, "centre": "Si2", "centre's_charge": 2.07, "centre's_neighbours": [{"atoms": "Si2–O6", "group": "O(Si), which leaves", "length_ang": 1.589, "bond_order": 0.77, "charge": -1.02, "hydrogen_bonds_accepted": 0}, {"atoms": "Si2–F1", "group": "F", "length_ang": 1.594, "bond_order": 0.64, "charge": -0.57, "hydrogen_bonds_accepted": 0, "angle_from_the_leaving_atom": 111}, {"atoms": "Si2–F3", "group": "F", "length_ang": 1.609, "bond_order": 0.62, "charge": -0.59, "hydrogen_bonds_accepted": 0, "angle_from_the_leaving_atom": 107}, {"atoms": "Si2–O4", "group": "O(Si)", "length_ang": 1.588, "bond_order": 0.77, "charge": -1.01, "hydrogen_bonds_accepted": 0, "angle_from_the_leaving_atom": 117}, {"atoms": "Si2–F8", "group": "F", "length_ang": 3.147, "bond_order": 0.04, "charge": -0.82, "hydrogen_bonds_accepted": 1, "angle_from_the_leaving_atom": 76}]}, {"point": "intermediate 1", "what": "an adduct", "molecules": "Si₃H₆O₂F₃⁻ + H₂O", "free_energy_at_25_C_kJ_per_mol": {"ωB97M-V": -53.4, "PBE0-D3(BJ)": -44.2, "r²SCAN-D4": -54.9, "LC-ωPBE-D3(BJ)": -43.9, "CCSD(T)": -50.5, "ωB97M-V in C-PCM": -49.8}, "energy_without_thermal_terms_by_ωB97M-V_kJ_per_mol": -107.4, "centre": "Si2", "centre's_charge": 1.99, "centre's_neighbours": [{"atoms": "Si2–O6", "group": "O(Si), which leaves", "length_ang": 1.656, "bond_order": 0.69, "charge": -1.02, "hydrogen_bonds_accepted": 0}, {"atoms": "Si2–F1", "group": "F", "length_ang": 1.687, "bond_order": 0.52, "charge": -0.65, "hydrogen_bonds_accepted": 0, "angle_from_the_leaving_atom": 92}, {"atoms": "Si2–F3", "group": "F", "length_ang": 1.641, "bond_order": 0.59, "charge": -0.6, "hydrogen_bonds_accepted": 0, "angle_from_the_leaving_atom": 119}, {"atoms": "Si2–O4", "group": "O(Si)", "length_ang": 1.656, "bond_order": 0.69, "charge": -1.03, "hydrogen_bonds_accepted": 0, "angle_from_the_leaving_atom": 121}, {"atoms": "Si2–F8", "group": "F", "length_ang": 1.763, "bond_order": 0.44, "charge": -0.61, "hydrogen_bonds_accepted": 1, "angle_from_the_leaving_atom": 90}]}, {"point": "saddle 2", "what": "Between the two ends of its descents, Si2–O9 forms.", "unstable_mode_per_cm": "67i", "that_mode_mostly_changes": ["Si2–O9"], "free_energy_at_25_C_kJ_per_mol": {"ωB97M-V": -25.9, "PBE0-D3(BJ)": -13.0, "r²SCAN-D4": -26.9, "LC-ωPBE-D3(BJ)": -14.4, "CCSD(T)": -20.1, "ωB97M-V in C-PCM": -23.2}, "energy_without_thermal_terms_by_ωB97M-V_kJ_per_mol": -80.9, "note": "By ωB97M-V, with the thermal terms, it lies under a neighbouring minimum, and so is no barrier from that side.", "centre": "Si2", "centre's_charge": 1.97, "centre's_neighbours": [{"atoms": "Si2–O6", "group": "O(Si), which leaves", "length_ang": 1.694, "bond_order": 0.63, "charge": -1.03, "hydrogen_bonds_accepted": 0}, {"atoms": "Si2–F1", "group": "F", "length_ang": 1.672, "bond_order": 0.56, "charge": -0.62, "hydrogen_bonds_accepted": 0, "angle_from_the_leaving_atom": 151}, {"atoms": "Si2–F3", "group": "F", "length_ang": 1.702, "bond_order": 0.51, "charge": -0.63, "hydrogen_bonds_accepted": 0, "angle_from_the_leaving_atom": 89}, {"atoms": "Si2–O4", "group": "O(Si)", "length_ang": 1.662, "bond_order": 0.65, "charge": -1.03, "hydrogen_bonds_accepted": 0, "angle_from_the_leaving_atom": 106}, {"atoms": "Si2–F8", "group": "F", "length_ang": 1.686, "bond_order": 0.53, "charge": -0.64, "hydrogen_bonds_accepted": 0, "angle_from_the_leaving_atom": 88}, {"atoms": "Si2–O9", "group": "OH₂", "length_ang": 2.876, "bond_order": 0.07, "charge": -0.78, "hydrogen_bonds_accepted": 0, "angle_from_the_leaving_atom": 80}]}, {"point": "intermediate 2", "what": "an adduct", "molecules": "Si₃H₈O₃F₃⁻", "free_energy_at_25_C_kJ_per_mol": {"ωB97M-V": -25.9, "PBE0-D3(BJ)": -10.0, "r²SCAN-D4": -26.4, "LC-ωPBE-D3(BJ)": -13.0, "CCSD(T)": -16.8, "ωB97M-V in C-PCM": -22.2}, "energy_without_thermal_terms_by_ωB97M-V_kJ_per_mol": -87.5, "centre": "Si2", "centre's_charge": 1.94, "centre's_neighbours": [{"atoms": "Si2–O6", "group": "O(Si), which leaves", "length_ang": 1.72, "bond_order": 0.58, "charge": -1.03, "hydrogen_bonds_accepted": 0}, {"atoms": "Si2–F1", "group": "F", "length_ang": 1.704, "bond_order": 0.5, "charge": -0.64, "hydrogen_bonds_accepted": 0, "angle_from_the_leaving_atom": 90}, {"atoms": "Si2–F3", "group": "F", "length_ang": 1.687, "bond_order": 0.52, "charge": -0.64, "hydrogen_bonds_accepted": 0, "angle_from_the_leaving_atom": 90}, {"atoms": "Si2–O4", "group": "O(Si)", "length_ang": 1.694, "bond_order": 0.62, "charge": -1.03, "hydrogen_bonds_accepted": 0, "angle_from_the_leaving_atom": 98}, {"atoms": "Si2–F8", "group": "F", "length_ang": 1.693, "bond_order": 0.53, "charge": -0.64, "hydrogen_bonds_accepted": 0, "angle_from_the_leaving_atom": 167}, {"atoms": "Si2–O9", "group": "OH₂", "length_ang": 2.207, "bond_order": 0.24, "charge": -0.7, "hydrogen_bonds_accepted": 0, "angle_from_the_leaving_atom": 85}]}, {"point": "saddle 3", "what": "Between the two ends of its descents, Si2–O6 breaks and H17 moves from O9 to O6.", "unstable_mode_per_cm": "1163i", "that_mode_mostly_changes": ["O9–H17", "O6–H17"], "free_energy_at_25_C_kJ_per_mol": {"ωB97M-V": 32.5, "PBE0-D3(BJ)": 40.1, "r²SCAN-D4": 22.9, "LC-ωPBE-D3(BJ)": 40.0, "CCSD(T)": 44.5, "ωB97M-V in C-PCM": 32.8}, "energy_without_thermal_terms_by_ωB97M-V_kJ_per_mol": -23.0, "centre": "Si2", "centre's_charge": 1.95, "centre's_neighbours": [{"atoms": "Si2–O6", "group": "OH(Si), which leaves", "length_ang": 1.956, "bond_order": 0.34, "charge": -0.93, "hydrogen_bonds_accepted": 0}, {"atoms": "Si2–F1", "group": "F", "length_ang": 1.67, "bond_order": 0.54, "charge": -0.63, "hydrogen_bonds_accepted": 0, "angle_from_the_leaving_atom": 167}, {"atoms": "Si2–F3", "group": "F", "length_ang": 1.693, "bond_order": 0.5, "charge": -0.64, "hydrogen_bonds_accepted": 0, "angle_from_the_leaving_atom": 87}, {"atoms": "Si2–O4", "group": "O(Si)", "length_ang": 1.699, "bond_order": 0.61, "charge": -1.03, "hydrogen_bonds_accepted": 0, "angle_from_the_leaving_atom": 94}, {"atoms": "Si2–F8", "group": "F", "length_ang": 1.692, "bond_order": 0.51, "charge": -0.64, "hydrogen_bonds_accepted": 0, "angle_from_the_leaving_atom": 88}, {"atoms": "Si2–O9", "group": "OH", "length_ang": 1.867, "bond_order": 0.44, "charge": -0.83, "hydrogen_bonds_accepted": 1, "angle_from_the_leaving_atom": 72}], "other_changing_bonds": [{"atoms": "O6–H17", "length_ang": 1.173, "bond_order": 0.44}, {"atoms": "O9–H17", "length_ang": 1.267, "bond_order": 0.36}]}, {"point": "the products' complex", "molecules": "Si₂H₄O₂F₃⁻ + SiH₄O", "free_energy_at_25_C_kJ_per_mol": {"ωB97M-V": -44.1, "PBE0-D3(BJ)": -36.1, "r²SCAN-D4": -47.5, "LC-ωPBE-D3(BJ)": -34.1, "CCSD(T)": -40.6, "ωB97M-V in C-PCM": -43.6}, "energy_without_thermal_terms_by_ωB97M-V_kJ_per_mol": -103.6, "centre": "Si2", "centre's_charge": 2.0, "centre's_neighbours": [{"atoms": "Si2–O6", "group": "OH(Si), which leaves", "length_ang": 3.837, "bond_order": 0, "charge": -0.94, "hydrogen_bonds_accepted": 0}, {"atoms": "Si2–F1", "group": "F", "length_ang": 1.643, "bond_order": 0.59, "charge": -0.61, "hydrogen_bonds_accepted": 0}, {"atoms": "Si2–F3", "group": "F", "length_ang": 1.711, "bond_order": 0.49, "charge": -0.63, "hydrogen_bonds_accepted": 0}, {"atoms": "Si2–O4", "group": "O(Si)", "length_ang": 1.659, "bond_order": 0.68, "charge": -1.03, "hydrogen_bonds_accepted": 0}, {"atoms": "Si2–F8", "group": "F", "length_ang": 1.703, "bond_order": 0.51, "charge": -0.65, "hydrogen_bonds_accepted": 0}, {"atoms": "Si2–O9", "group": "OH", "length_ang": 1.677, "bond_order": 0.68, "charge": -0.88, "hydrogen_bonds_accepted": 1}]}], "barrier": {"at_25_C_kJ_per_mol": {"ωB97M-V": 85.9, "PBE0-D3(BJ)": 84.3, "r²SCAN-D4": 77.7, "LC-ωPBE-D3(BJ)": 83.9, "CCSD(T)": 95.0, "ωB97M-V in C-PCM": 82.5}, "range_over_the_methods_kJ_per_mol": 17.3, "that_range_as_percent_of_ωB97M-V's_barrier": 20, "by_ωB97M-V_it_runs": "from intermediate 1 to saddle 3", "its_parts_by_ωB97M-V_kJ_per_mol": {"energy_in_a_vacuum": 97.9, "the_continuum": -13.6, "zero_point_energy": -6.3, "thermal_enthalpy": -5.8, "minus_T_times_entropy": 13.7}, "the_same_rise_by_the_structures'_B3LYP-D4_kJ_per_mol": 92.5}, "rates": [{"celsius": 25, "barrier_by_ωB97M-V_kJ_per_mol": 85.9, "log10_of_the_rate_per_second_with_1_mol_per_L_of_etchant": {"ωB97M-V": -2.3, "PBE0-D3(BJ)": -2.0, "r²SCAN-D4": -0.8, "LC-ωPBE-D3(BJ)": -1.9, "CCSD(T)": -3.8, "ωB97M-V in C-PCM": -1.7}}, {"celsius": 80, "barrier_by_ωB97M-V_kJ_per_mol": 87.9, "log10_of_the_rate_per_second_with_1_mol_per_L_of_etchant": {"ωB97M-V": -0.1, "PBE0-D3(BJ)": 0.1, "r²SCAN-D4": 1.1, "LC-ωPBE-D3(BJ)": 0.2, "CCSD(T)": -1.5, "ωB97M-V in C-PCM": 0.4}}], "other_minima": [{"point": "intermediate 3", "what": "an adduct", "molecules": "Si₃H₇O₃F₂⁻ + HF", "free_energy_at_25_C_kJ_per_mol": {"ωB97M-V": -26.2, "PBE0-D3(BJ)": -20.9, "r²SCAN-D4": -29.6, "LC-ωPBE-D3(BJ)": -20.4, "CCSD(T)": -21.5, "ωB97M-V in C-PCM": -30.1}, "energy_without_thermal_terms_by_ωB97M-V_kJ_per_mol": -84.4, "centre": "Si2", "centre's_charge": 1.95, "centre's_neighbours": [{"atoms": "Si2–O6", "group": "O(Si), which leaves", "length_ang": 1.663, "bond_order": 0.68, "charge": -1.02, "hydrogen_bonds_accepted": 0}, {"atoms": "Si2–F1", "group": "F", "length_ang": 1.69, "bond_order": 0.5, "charge": -0.65, "hydrogen_bonds_accepted": 0, "angle_from_the_leaving_atom": 92}, {"atoms": "Si2–F3", "group": "F", "length_ang": 1.749, "bond_order": 0.45, "charge": -0.64, "hydrogen_bonds_accepted": 0, "angle_from_the_leaving_atom": 91}, {"atoms": "Si2–O4", "group": "O(Si)", "length_ang": 1.664, "bond_order": 0.68, "charge": -1.02, "hydrogen_bonds_accepted": 0, "angle_from_the_leaving_atom": 118}, {"atoms": "Si2–O9", "group": "OH", "length_ang": 1.696, "bond_order": 0.64, "charge": -0.83, "hydrogen_bonds_accepted": 1, "angle_from_the_leaving_atom": 121}]}], "net_reaction": {"about": "That bond's reaction with the neutral reagent, between separate molecules in the continuum with no explicit water, each at 1 mol/L but for water, which is pure. Against eight measured equilibria, ωB97M-V's net reactions are 28 kJ/mol (109%) too favourable for the four in which HF replaces a borate's OH, and 6 (47%) off on average for the rest. Against the NBS tables (Wagman et al., J. Phys. Chem. Ref. Data 11, Suppl. 2, 1982), ωB97M-V in SMD hydrates a lone HF 14 kJ/mol (43%) too weakly, and a water 4 kJ/mol (16%) too strongly, which by itself makes the side with HF too high.", "smiles": "F + F[Si](F)(O[SiH3])O[SiH3] >> F[Si](F)(F)O[SiH3] + O[SiH3]", "free_energy_at_25_C_kJ_per_mol": {"ωB97M-V": -13.7, "PBE0-D3(BJ)": -11.6, "r²SCAN-D4": -17.3, "LC-ωPBE-D3(BJ)": -9.1, "CCSD(T)": -13.4, "ωB97M-V in C-PCM": -10.6}, "energy_without_thermal_terms_by_ωB97M-V_kJ_per_mol": -11.5}, "other_saddles_or_held_points": {"about": "These are the structures' own B3LYP-D4 energies, with no thermal terms, above the reactants' complex. None is on the paths above.", "list": [{"between": ["the products' complex", "an adduct"], "is_a_saddle": true, "energy_kJ_per_mol": -4.1, "changing_bonds_ang": ["Si–O 2.83"]}, {"between": ["the reactants' complex", "intermediate 3"], "is_a_saddle": true, "energy_kJ_per_mol": 3.7, "changing_bonds_ang": ["Si–O 2.35", "F–H 1.34", "O–H 1.07"]}, {"between": ["the reactants' complex", "a side reaction's product"], "is_a_saddle": false, "energy_kJ_per_mol": 7.9, "changing_bonds_ang": ["Si–F 4.08"]}, {"between": ["intermediate 2", "a side reaction's product"], "is_a_saddle": true, "energy_kJ_per_mol": 31.8, "changing_bonds_ang": ["Si–O 1.97", "O–H 1.18", "O–H 1.26"]}, {"between": ["intermediate 3", "a side reaction's product"], "is_a_saddle": true, "energy_kJ_per_mol": 52.7, "changing_bonds_ang": ["Si–O 1.87", "Si–F 2.24", "O–H 1.09", "F–H 1.29"]}, {"between": ["the products' complex", "intermediate 3"], "is_a_saddle": true, "energy_kJ_per_mol": 52.8, "changing_bonds_ang": ["Si–O 1.87", "Si–F 2.25", "O–H 1.09", "F–H 1.29"]}, {"between": ["the products' complex", "intermediate 1"], "is_a_saddle": false, "energy_kJ_per_mol": 56.0, "changing_bonds_ang": ["Si–O 3.77"]}]}, "starts_in_the_search": 10142, "series": ["Si–OSiH₃, with F or OSiH₃ on the centre, in which what changes is the number of OSiH₃ groups on the centre", "Si(OSiH₃)–OSiH₃, with OH or F on the centre, in which what changes is the number of F groups on the centre", "Si(OSiH₃)F₂–OSiH₃ with each etchant"], "structures_ang": {"the separate cluster": ["F 0.261 2.665 0.626", "Si -0.542 1.388 0.104", "F -1.991 1.951 -0.260", "O 0.155 0.840 -1.214", "Si 0.895 -0.224 -2.245", "O -0.681 0.331 1.283", "Si -0.407 -1.057 2.145", "H 0.279 -0.064 -3.579", "H 0.693 -1.600 -1.737", "H 2.336 0.105 -2.293", "H 0.588 -1.880 1.422", "H 0.105 -0.674 3.479", "H -1.691 -1.781 2.269"], "the reactants' complex": ["F 1.077 -1.989 1.215", "Si 0.202 -0.731 1.671", "F 0.098 -0.946 3.259", "O 0.985 0.648 1.479", "Si 1.630 1.741 0.408", "O -1.299 -0.813 1.133", "Si -2.301 -0.702 -0.187", "F 0.154 0.560 -3.312", "O 0.498 -0.560 -1.129", "H 2.775 1.155 -0.318", "H 2.116 2.858 1.254", "H 0.595 2.250 -0.514", "H -3.672 -0.731 0.378", "H -2.130 -1.865 -1.081", "H -2.104 0.577 -0.898", "H 1.018 -1.353 -1.317", "H 0.359 -0.099 -2.040"], "saddle 1": ["F 0.353 -2.125 2.056", "Si -0.300 -0.744 1.601", "F -1.168 -0.331 2.890", "O 0.809 0.378 1.415", "Si 1.594 1.697 0.810", "O -1.317 -0.971 0.400", "Si -2.371 -0.614 -0.819", "F 1.494 -1.851 -0.736", "O 0.790 0.053 -2.164", "H 0.670 2.485 -0.034", "H 2.770 1.254 0.033", "H 2.035 2.511 1.966", "H -2.039 -1.454 -1.989", "H -3.738 -0.927 -0.344", "H -2.272 0.823 -1.157", "H 1.090 -0.725 -1.562", "H 1.600 0.540 -2.367"], "intermediate 1": ["F -0.150 -0.923 -2.870", "Si -0.198 -0.184 -1.354", "F -0.182 1.287 -2.081", "O -1.647 -0.903 -0.997", "Si -2.658 -0.901 0.305", "O 1.239 -0.878 -0.914", "Si 2.179 -0.861 0.440", "F -0.256 0.678 0.182", "O 0.877 3.041 0.969", "H -3.221 0.448 0.556", "H -3.768 -1.830 -0.018", "H -1.969 -1.384 1.527", "H 3.323 -1.766 0.177", "H 1.434 -1.357 1.622", "H 2.700 0.499 0.722", "H 1.818 2.835 1.066", "H 0.478 2.198 0.669"], "saddle 2": ["F 0.434 2.223 1.310", "Si 0.231 0.941 0.256", "F 0.405 -0.065 1.618", "O 1.753 0.760 -0.386", "Si 2.405 -0.115 -1.607", "O -0.733 -0.248 -0.472", "Si -1.211 -1.750 -0.027", "F -0.399 2.057 -0.840", "O -2.282 1.427 1.568", "H 1.762 0.210 -2.906", "H 2.257 -1.573 -1.362", "H 3.848 0.217 -1.686", "H -2.074 -1.724 1.182", "H -2.004 -2.307 -1.152", "H -0.065 -2.660 0.227", "H -2.485 0.614 2.055", "H -1.842 1.992 2.222"], "intermediate 2": ["F 1.141 0.752 -1.126", "Si -0.219 1.025 -0.136", "F -1.248 1.544 1.095", "O -1.387 0.349 -1.161", "Si -2.142 -1.097 -1.167", "O 0.154 -0.382 0.780", "Si 1.368 -1.469 0.751", "F -0.319 2.576 -0.807", "O 1.289 2.010 1.140", "H -3.131 -1.089 -2.277", "H -1.206 -2.228 -1.395", "H -2.874 -1.354 0.103", "H 1.481 -2.188 -0.545", "H 2.687 -0.843 1.043", "H 1.097 -2.479 1.808", "H 2.173 1.905 0.753", "H 1.135 2.969 1.144"], "saddle 3": ["F -1.597 -2.153 -0.912", "Si -0.846 -0.709 -0.540", "F 0.241 -0.872 -1.827", "O 0.282 -1.265 0.602", "Si 1.866 -1.650 0.501", "O -0.245 1.148 -0.406", "Si 0.145 2.104 0.887", "F -1.980 -0.374 0.671", "O -1.883 0.314 -1.707", "H 2.689 -0.536 -0.038", "H 2.345 -1.955 1.874", "H 2.100 -2.850 -0.346", "H 1.333 1.533 1.562", "H 0.462 3.461 0.380", "H -0.972 2.200 1.859", "H -2.797 0.419 -1.400", "H -1.144 1.185 -1.159"], "the products' complex": ["F -0.637 2.958 -0.284", "Si -1.024 1.443 0.220", "F 0.483 0.893 -0.375", "O -0.622 1.036 1.778", "Si 0.688 0.326 2.480", "O -0.453 -1.772 -1.795", "Si 1.191 -1.720 -1.921", "F -2.544 2.021 0.724", "O -1.757 0.356 -0.826", "H 0.890 -1.054 1.975", "H 1.924 1.116 2.258", "H 0.414 0.268 3.937", "H 1.571 -2.966 -2.634", "H 1.868 -1.711 -0.601", "H 1.660 -0.556 -2.714", "H -2.725 0.340 -0.789", "H -0.928 -0.978 -1.432"], "intermediate 3": ["F -0.648 0.020 2.197", "Si -0.239 -0.185 0.570", "F 0.140 -0.516 -1.105", "O -1.279 1.030 0.111", "Si -1.654 1.721 -1.335", "O 1.349 0.207 0.872", "Si 2.693 0.344 -0.068", "F -1.627 -3.052 2.617", "O -0.772 -1.790 0.699", "H -0.454 2.284 -2.001", "H -2.600 2.827 -1.048", "H -2.316 0.759 -2.250", "H 3.792 0.799 0.818", "H 2.507 1.346 -1.147", "H 3.077 -0.957 -0.670", "H -1.278 -2.522 1.851", "H -0.694 -2.315 -0.111"]}, "run_times": ["search by a learned potential (OrbMol-v2) plus a model of solvation, 2 runs (13 to 17 atoms): 125 to 1,674 s each on 16 vCPUs (AMD EPYC).", "convergence of saddles, with the descents to their ends, by B3LYP-D4 in C-PCM water, in PySCF, 14 runs (17 atoms): 32 to 671 s each on 8 vCPUs (AMD EPYC, Intel Xeon).", "relaxation of the lowest candidates by B3LYP-D4 in C-PCM water, in PySCF, 5 runs (17 atoms): 182 to 349 s each on 8 vCPUs (AMD EPYC, Intel Xeon).", "vibrations by B3LYP-D4 in C-PCM water, in PySCF, 9 runs (13 to 17 atoms): 110 to 287 s each on 16 vCPUs (AMD EPYC, Intel Xeon).", "def2-TZVPD single points in PySCF, in four functionals in SMD water, and in ωB97M-V also in C-PCM and a vacuum, 15 runs (2 to 17 atoms): 11 to 451 s each on 4 vCPUs (AMD EPYC, Intel Xeon).", "relaxation of the lowest candidates by B3LYP-D4 in C-PCM water, in PySCF, 5 runs (2 to 13 atoms): 12 to 272 s each on 4 vCPUs (AMD EPYC).", "search by a learned potential (OrbMol-v2) plus a model of solvation, 4 runs (2 to 9 atoms): 11 to 175 s each on 4 vCPUs (AMD EPYC).", "vibrations by B3LYP-D4 in C-PCM water, in PySCF, 4 runs (2 to 9 atoms): 7 to 130 s each on 4 vCPUs (AMD EPYC)."]}